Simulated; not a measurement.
{"formula": "RuSe2", "space_group": "C2/m", "property": "band gap", "method": {"name": "HSE06, without phonons or spin–orbit coupling, but for the values that name the coupling", "program": "dft", "known_error": "In our tests on 13 compounds of Ru, Rh or Os without moments, to which it gave under 2.3 eV, HSE06's gap was always wider than the measured one, by 0.35 eV on average."}, "notes": ["HSE06's band edges were sought on its k-mesh, at points where the ground state's bands lie at or near their edges, and where its own levels pointed to a narrower gap. So a place that symmetry doesn't fix is usually taken from those bands, and is only rough.", "Coordinates of k are in the reciprocal axes of the conventional cell."], "caution": "The crystal's structure or ground state is in some doubt; see the notes after the results.", "values": {"band_gap_eV": 0.66, "gap_type": "indirect", "valence_top_at": "near k = (0.16, 0, −0.21)", "conduction_bottom_at": "near k = (0, 0.4, 0)", "least_direct_gap_eV": 0.98, "least_direct_gap_at": "near k = (0.29, 0, −0.21)", "band_gap_with_spin_orbit_eV": 0.67}, "measured": ["Measured on RuSe2 (Pa-3): band gap 0.9 eV.", "Measured on RuSe2 (Pa-3): optical gap 1.0 eV (300 K, direct)."], "structure": {"cell": {"a": 12.323, "b": 3.567, "c": 5.738, "beta": 101.46}, "sites": [["Ru", "4i", 0.2487, 0, 0.3018], ["Se", "4i", 0.147, 0, 0.8657], ["Se", "4i", 0.3864, 0, 0.6536]], "relaxed_in": "r²SCAN+rVV10", "starting_structure": "a calculated one from the Alexandria database"}, "ground_state": {"method": "r²SCAN+rVV10", "program": "dft", "energy_above_hull_meV_per_atom": 139, "band_gap_eV": 0.34, "magnetic_order": "none"}, "notes_on_the_results": {"notes": ["The gap with spin–orbit coupling is HSE06's, plus the 0.01 eV that the coupling adds to the gap in r²SCAN on this structure.", "The remaining notes are on the crystal's structure and ground state.", "The crystal lies 139 meV per atom above another structure of this formula, a measured one (COD 9014395) in space group Pa-3."]}, "run_times": {"this_property": ["HSE06 single point with band energies (6 atoms, 128 k-points, bands at 9 k-points): 22 s on 16 vCPUs (AMD EPYC).", "HSE06 single point (6 atoms, 128 k-points): 12 s on 16 vCPUs (AMD EPYC).", "r²SCAN single point, 2 runs (6 atoms): 6 s (80 k-points) and 10 s (360 k-points) on 4 vCPUs.", "r²SCAN single point with band energies (6 atoms, 200 k-points, bands at 284 k-points): 8 s on 16 vCPUs (AMD EPYC).", "r²SCAN single point with band energies, 2 runs (6 atoms, 200 k-points): 9 s (bands at 11 k-points) and 11 s (bands at 38 k-points) on 4 vCPUs.", "r²SCAN+SOC single point with band energies (6 atoms, 128 k-points, with a search for the band edges over many further k-points): 8 s on 16 vCPUs (AMD EPYC).", "Together these used 16 vCPU-minutes.", "Of these, the runs added for a study of the band edges with spin–orbit coupling (methods run: r²SCAN, r²SCAN+SOC) used 6.7 vCPU-minutes.", "A calculation may also rest on runs that weren't added for it."]}}